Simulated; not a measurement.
{"formula": "CaCrOTe2", "space_group": "C2/m", "property": "magnetic ground state among collinear orders", "method": {"name": "r²SCAN", "program": "dft", "known_error": "On metals of V to Ni other than oxides and halides in our tests, it told rightly whether a magnet has a net moment or is an antiferromagnet in 82 of 96, made strong magnets' net moments 14% too large on average, and gave moments to 13 of 22 that have no magnetic order. Its competing phases and elements may have used one too. Put on one zero, their energies agreed within 0.13 meV per atom in nine of ten, but about one magnetic run in fifty ended in another state."}, "notes": ["The moments are spins alone, and a site's is that within a sphere whose radius is about 0.4 of its atom's shortest bond.", "A label such as Cr1 counts that element's sites, in the structure's order.", "The values with spin–orbit coupling rest on a further run, with no atom moved and the spins started along c. All the others leave it out.", "r²SCAN can give a metal moments that are too large, or that the real one lacks, and can choose the wrong order."], "caution": "Some of these results are doubtful; see the notes after them.", "values": {"magnetic_order": "antiferromagnetic", "kind_of_order_is_decided_in_this_method": true, "net_moment_μB_per_formula_unit": 0.0, "site_moments_μB": {"Cr1": [3.07, -3.07], "Cr2": [2.43, -2.43], "Te1": [0.18, -0.18], "Te2": [0.17, -0.17]}, "with_spin_orbit": {"sizes_of_spin_moments_μB": {"Cr": {"from": 2.44, "to": 3.08}, "Te": 0.17}}, "without_it_on_the_same_k_points": {"sizes_of_spin_moments_μB": {"Cr": {"from": 2.44, "to": 3.07}, "Te": 0.18}}, "list_of_orders": [{"order": "the ground state's order (spins opposed in none of the Cr1–Cr1 pairs at 3.81 Å, none of the Cr2–Cr2 pairs at 3.81 Å, none of the Cr1–Cr2 pairs at 5.04 Å and all of the Cr1–Cr1 pairs at 6.39 Å)", "energy_meV_per_magnetic_atom": -16.9}, {"order": "parallel spins", "energy_meV_per_magnetic_atom": 0}, {"order": "spins opposed in none of the Cr1–Cr1 pairs at 3.81 Å, none of the Cr2–Cr2 pairs at 3.81 Å, half of the Cr1–Cr2 pairs at 5.04 Å and all of the Cr1–Cr1 pairs at 6.39 Å", "energy_meV_per_magnetic_atom": 9.5}, {"order": "spins opposed in all of the Cr1–Cr1 pairs at 3.81 Å, all of the Cr2–Cr2 pairs at 3.81 Å, half of the Cr1–Cr2 pairs at 5.04 Å and half of the Cr1–Cr1 pairs at 6.39 Å", "energy_meV_per_magnetic_atom": 14.1}]}, "structure": {"cell": {"a": 12.191, "b": 3.821, "c": 9.328, "beta": 92.49}, "sites": [["Ca", "4i", 0.2154, 0, 0.3578], ["Cr", "2a", 0, 0, 0], ["Cr", "2d", 0, 0.5, 0.5], ["O", "4i", 0.3457, 0, 0.5421], ["Te", "4i", 0.0564, 0, 0.7147], ["Te", "4i", 0.3499, 0, 0.9348]], "relaxed_in": "r²SCAN", "starting_structure": "a calculated one, made by putting other elements into a structure from the Materials Project or the Crystallography Open Database and relaxing it with the learned potential PET-OMat"}, "ground_state": {"method": "r²SCAN", "program": "dft", "energy_above_hull_meV_per_atom": 204}, "notes_on_the_results": {"notes": ["By their coarse meshes of k-points, the list's energies can be several meV off.", "In a separate calculation of its elastic constants at 0 K, a strain lowered the structure's energy, so it came out mechanically unstable. These values are for it undistorted.", "Spins are parallel out to 5.04 Å, and opposed in all of the Cr1–Cr1 pairs at 6.39 Å and in all of the Cr2–Cr2 pairs at 6.39 Å. The spins form alternating (100) layers, 6.1 Å apart.", "This is the lowest state found from eight collinear starts. The list's distances and energies, per Cr, are from rougher runs with fewer k-points, on the structure relaxed from parallel spins. With the two compared states relaxed and with the full k-points, this state lies 21 meV per Cr below parallel spins. The list leaves out further states, from +21 up."]}}